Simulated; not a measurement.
{"formula": "CaAu7Ga2Sn2", "space_group": "Cmmm", "property": "orbital make-up of the electronic states", "method": {"name": "r²SCAN, with Löwdin's projections of the states", "program": "our DFT code", "known_error": "In our tests on 61 crystals, our DFT code and VASP agreed within 0.05 eV on a centre and 1 point on a share nine times in ten, but another choice of orbitals often changes a share by 10 to 60% of itself, and typically moves a centre by 0.1 eV, or by 0.3 for an early metal's d and 0.7 for a metal's p."}, "notes": ["Our DFT code projects the states on free atoms' orbitals, made orthogonal by Löwdin's method, and our own script averages over energy, so counts and shares are approximate.", "A shell's centre is the mean energy of the middle 80% of its filled states, over all its element's atoms, and its marks are the means around their 10% and 90% points. Its count includes its share of the bonds, so a formally empty shell has one too.", "Energies are from the Fermi level, and states are counted down to −12 eV, or −17 for Ga 4s, Ga 4p, Sn 5s and Sn 5p. A shell may have gaps between its marks, so its centre is a mean and needn't be a level. Weight in a distant band can pull a mark far out, and the centre too.", "Densities of states are of both spins, and are converged to about 5%, except beside narrow peaks and in dips. Those at the Fermi level are averaged over about 0.1 eV, so beside a steep edge they take in its tail.", "The rest of the states lies in shells that aren't named, such as most elements' outer s, or in no orbital, as between the atoms. Most metals' empty p shells aren't projected on, so their neighbours' counts and shares take in part of that weight.", "The empty d shell of Ca is projected on for the shares, and not for the counts.", "The d shell of Ca is wide enough to take in part of the neighbours' states, so its weight at the Fermi level can be too high.", "These states are calculated without spin–orbit coupling, which would split Au 5d and Sn 5p."], "caution": "The crystal's structure or ground state is in some doubt; see the notes after the results.", "values": {"filled_shells": {"Au 5d": {"electrons_per_atom": 9.7, "centre_eV": -4.74, "lower_mark_eV": -6.1, "upper_mark_eV": -3.3}, "Ga 4s": {"electrons_per_atom": 1.4, "centre_eV": -6.75, "lower_mark_eV": -9.7, "upper_mark_eV": -1.2}, "Ga 4p": {"electrons_per_atom": 2.4, "centre_eV": -4.18, "lower_mark_eV": -7.8, "upper_mark_eV": -0.8}, "Sn 5s": {"electrons_per_atom": 1.7, "centre_eV": -6.94, "lower_mark_eV": -9.9, "upper_mark_eV": -1.4}, "Sn 5p": {"electrons_per_atom": 2.6, "centre_eV": -3.66, "lower_mark_eV": -7.4, "upper_mark_eV": -0.6}}, "states_at_the_fermi_level_per_eV_per_atom": 0.29, "mean_states_per_eV_per_atom_in_ranges_from_the_fermi_level": {"−1.5 to 0 eV": 0.33, "−0.3 to 0 eV": 0.3, "0 to 0.3 eV": 0.28, "0 to 1.5 eV": 0.34}, "shares_at_the_fermi_level_percent": {"Sn 5p": 21, "Ga 4p": 15, "Au 5d": 13, "Ca 3d": 8, "Sn 5s": 6, "Ga 4s": 5, "the rest": 32}, "states_at_the_fermi_level_per_eV_per_atom_of_its_element": {"Ca 3d": 0.27, "Au 5d": 0.065, "Ga 4s": 0.088, "Ga 4p": 0.27, "Sn 5s": 0.1, "Sn 5p": 0.36}}, "structure": {"cell": {"a": 6.408, "b": 7.181, "c": 10.51}, "sites": [["Ca", "2a", 0, 0, 0], ["Au", "2b", 0.5, 0, 0], ["Au", "4j", 0, 0.3096, 0.5], ["Au", "8m", 0.25, 0.25, 0.1731], ["Ga", "4l", 0, 0.5, 0.2798], ["Sn", "4k", 0, 0, 0.3434]], "relaxed_in": "r²SCAN", "starting_structure": "a calculated one from the Alexandria database"}, "ground_state": {"method": "r²SCAN", "program": "our DFT code", "energy_above_hull_meV_per_atom": 122, "magnetic_order": "none"}, "notes_on_the_results": {"notes": ["Within 1.5 eV of the Fermi level the density of states, per eV and atom and averaged over about 0.1 eV, is highest (0.38) at +0.75 eV. Within 1.5 eV of the Fermi level it is lowest (0.27) at +0.25 eV.", "The remaining notes are on the crystal's structure and ground state.", "The crystal's relaxation began in space group C2/m with 12 atoms in the primitive cell, and ended within 0.03 Å of the higher symmetry of space group Cmmm.", "Started from a learned potential's guess instead, DFT relaxes the crystal into another form, with space group C2/m and 20.81 Å³ per atom, which is 18 meV per atom lower, and which the energy above the hull doesn't count."]}, "run_times": {"this_property": ["Our DFT code, r²SCAN single point with density of states, 2 runs (12 atoms, 256 k-points, 1,372-point k-mesh for the density of states): 76 to 97 s each on 16 vCPUs (Intel Xeon).", "Of these, the runs added for the analysis of the shells (methods run: r²SCAN) used 20 vCPU-minutes.", "Of these, the runs added for the analysis of the Fermi level (methods run: r²SCAN) used 26 vCPU-minutes.", "A calculation may also rest on runs that weren't added for it."]}}